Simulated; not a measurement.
{"formula": "Ba2MnPtO6", "space_group": "P-3m1", "property": "band gap and magnetic moments under pressure", "method": {"name": "r²SCAN+U (U = 1.7 eV on Mn), from cells of slightly less and more volume with the shape and atoms relaxed, at 0 K", "program": "dft", "known_error": "In our tests of r²SCAN on nine mostly stiff crystals without moments, the gap's dE/d ln V was on average 1.0 eV from the measured one and its dE/dP 7 meV per GPa, though a soft crystal's error per GPa can be many times that, and those tests say nothing of a magnet's slopes."}, "notes": ["The slopes leave out spin–orbit coupling, which can change them.", "The remaining notes are on the crystal's structure and ground state.", "In our tests on oxides, the gap in r²SCAN with a U missed measured ones by 0.5 eV on average, and was about as often too wide as too narrow.", "r²SCAN+U can choose the wrong magnetic order, or give one to a crystal that really has none."], "caution": "Some of these results are doubtful; see the notes after them.", "structure": {"cell": {"a": 5.712, "c": 5.12}, "sites": [["Ba", "2d", "1/3", "2/3", 0.2364], ["Mn", "1a", 0, 0, 0], ["Pt", "1b", 0, 0, 0.5], ["O", "6i", 0.1511, 0.8489, 0.7667]], "relaxed_in": "r²SCAN+U (U = 1.7 eV on Mn)", "starting_structure": "a calculated one from the Alexandria database"}, "values": {"gap_slope_with_pressure_meV_per_GPa": null, "gap_slope_with_log_volume_eV": null, "least_direct_gap_slope_with_log_volume_eV": null, "log_moment_slope_with_log_volume": null, "hydrostatic_bulk_modulus_GPa": null}, "ground_state": {"method": "r²SCAN+U", "program": "dft", "energy_above_hull_meV_per_atom": 16, "band_gap_eV": 2.44, "band_gap_with_spin_orbit_eV": 2.35, "magnetic_order": "antiferromagnetic"}, "notes_on_the_results": {"notes": ["Under pressure the cell has a strain that costs next to nothing, so no slope is given.", "Its elastic constants didn't settle whether the structure is mechanically stable, and these results are for it with its symmetry kept."]}, "run_times": {"this_property": ["r²SCAN+U relaxation in a fixed cell, 5 runs (20 atoms, 144 k-points, spin-polarised): from 30 s (1 step) to 58 s (4 steps) on 16 vCPUs (AMD EPYC), summing to 3.9 min."]}}